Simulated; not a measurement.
{"formula": "La2InGaTe5", "space_group": "Cmc2_1", "property": "orbital make-up of the electronic states", "method": {"name": "r²SCAN+rVV10, with Löwdin's projections of the states", "program": "our DFT code", "known_error": "In our tests on 61 crystals, our DFT code and VASP agreed within 0.05 eV on a centre and 1 point on a share nine times in ten, but another choice of orbitals often changes a share by 10 to 60% of itself, and typically moves a centre by 0.1 eV, or by 0.3 for an early metal's d and 0.7 for a metal's p."}, "notes": ["Our DFT code projects the states on free atoms' orbitals, made orthogonal by Löwdin's method, and our own script averages over energy, so counts and shares are approximate.", "A shell's centre is the mean energy of the middle 80% of its filled states, over all its element's atoms, and its marks are the means around their 10% and 90% points. Its count includes its share of the bonds, so a formally empty shell has one too.", "Energies are from the Fermi level, and states are counted down to −12 eV, or −17 for La 5d, In 5s, In 5p, Ga 4s, Ga 4p, Te 5s and Te 5p. A shell may have gaps between its marks, so its centre is a mean and needn't be a level. Weight in a distant band can pull a mark far out, and the centre too.", "Densities of states are of both spins, and are converged to about 5%, except beside narrow peaks and in dips. Those at the Fermi level are averaged over about 0.1 eV, so beside a steep edge they take in its tail.", "The rest of the states lies in shells that aren't named, such as most elements' outer s, or in no orbital, as between the atoms. Most metals' empty p shells aren't projected on, so their neighbours' counts and shares take in part of that weight.", "The d shell of La is wide enough to take in part of the neighbours' states, so its weight in the filled states and at the Fermi level can be too high.", "The f shell of La is empty in the free atom, so its count is mixed in from other states, and its weight in the filled states and at the Fermi level depends much on the projection.", "These states are calculated without spin–orbit coupling, which would split In 5p and Te 5p."], "values": {"filled_shells": {"La 5d": {"electrons_per_atom": 1.9, "centre_eV": null, "lower_mark_eV": null, "upper_mark_eV": -1.3}, "La 4f": {"electrons_per_atom": 0.2, "centre_eV": -2.23, "lower_mark_eV": -4.7, "upper_mark_eV": -0.4}, "In 5s": {"electrons_per_atom": 1.7, "centre_eV": -3.64, "lower_mark_eV": -7.1, "upper_mark_eV": -0.3}, "In 5p": {"electrons_per_atom": 1.4, "centre_eV": null, "lower_mark_eV": null, "upper_mark_eV": -2.1}, "Ga 4s": {"electrons_per_atom": 1.2, "centre_eV": -7.2, "lower_mark_eV": -12.6, "upper_mark_eV": -2.3}, "Ga 4p": {"electrons_per_atom": 1.8, "centre_eV": null, "lower_mark_eV": null, "upper_mark_eV": -1.9}, "Te 5s": {"electrons_per_atom": 1.7, "centre_eV": -11.64, "lower_mark_eV": -12.5, "upper_mark_eV": -9.1}, "Te 5p": {"electrons_per_atom": 4.4, "centre_eV": -3.17, "lower_mark_eV": -5.4, "upper_mark_eV": -1.7}}, "states_at_the_fermi_level_per_eV_per_atom": 0.13, "mean_states_per_eV_per_atom_in_ranges_from_the_fermi_level": {"−1.5 to 0 eV": 0.2, "−0.3 to 0 eV": 0.22, "0 to 0.3 eV": 0.16, "0 to 1.5 eV": 1.81}, "shares_at_the_fermi_level_percent": {"Te 5p": 32, "La 5d": 26, "In 5s": 21, "La 4f": 6, "Ga 4s": 4, "Ga 4p": 2, "Te 5s": 2, "In 5p": 1, "the rest": 5}, "states_at_the_fermi_level_per_eV_per_atom_of_its_element": {"La 5d": 0.16, "La 4f": 0.037, "In 5s": 0.25, "In 5p": 0.018, "Ga 4s": 0.054, "Ga 4p": 0.03, "Te 5s": 0.004, "Te 5p": 0.077}}, "structure": {"cell": {"a": 4.437, "b": 19.673, "c": 13.108}, "sites": [["La", "4a", 0, 0.1124, 0], ["La", "4a", 0, 0.1292, 0.3715], ["In", "4a", 0, 0.2078, 0.6662], ["Ga", "4a", 0, 0.4348, 0.2299], ["Te", "4a", 0, 0.0444, 0.6184], ["Te", "4a", 0, 0.2863, 0.9984], ["Te", "4a", 0, 0.3201, 0.3382], ["Te", "4a", 0, 0.3648, 0.6809], ["Te", "4a", 0, 0.4958, 0.9033]], "relaxed_in": "r²SCAN+rVV10", "starting_structure": "a calculated one from the Alexandria database"}, "ground_state": {"method": "r²SCAN+rVV10", "program": "our DFT code", "energy_above_hull_meV_per_atom": 90, "magnetic_order": "none"}, "notes_on_the_results": {"notes": ["Part of La 5d lies far down, among the s bands, which pull its lower mark down to −9.6 eV, and can pull its centre too, which comes out at −3.53 eV, so neither is given as a value.", "Part of In 5p lies far down, among the s bands, which pull its lower mark down to −11.8 eV, and can pull its centre too, which comes out at −5.13 eV, so neither is given as a value.", "Part of Ga 4p lies far down, among the s bands, which pull its lower mark down to −12.0 eV, and can pull its centre too, which comes out at −5.59 eV, so neither is given as a value.", "Within 1.5 eV of the Fermi level the density of states, per eV and atom and averaged over about 0.1 eV, is highest (7.53) at +1.40 eV. Unaveraged, it is under 0.002, as in a gap or a very light band, from about −1.17 to −0.97 eV."]}, "run_times": {"this_property": ["Our DFT code, r²SCAN+rVV10 single point with density of states (18 atoms, 192 k-points, 1,125-point k-mesh for the density of states): 5.8 min on 16 vCPUs (AMD EPYC)."]}}